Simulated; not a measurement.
{"formula": "ScFe4Al8", "space_group": "I4/mmm", "property": "Raman spectrum", "method": {"name": "harmonic modes at Γ, from force constants by displacements in r²SCAN", "program": "The DFT code, with our own scripts for the modes and their symmetries", "known_error": "In our tests on 8 metals, half of 23 measured Raman lines were met within 2.1%, but three were 13 to 15% off."}, "notes": ["The lines' areas aren't calculated.", "Scattering by magnons is left out.", "The k-points can move a metal's low modes far: in our tests a denser mesh raised one by half in one metal, and made a large imaginary one real in another.", "The remaining notes are on the crystal's structure and ground state.", "r²SCAN can give a metal moments that are too large, or that the real one lacks, and can choose the wrong order."], "caution": "Some of these results are doubtful; see the notes after them.", "values": {"lines_allowed_by_symmetry": 8, "strongest_line_cm-1": null, "strongest_line_percent_of_area": null, "strongest_line_efficiency_1e-9_per_cm_per_sr": null, "total_efficiency_1e-9_per_cm_per_sr": null, "lines": [{"frequency_cm-1": 181, "symmetry": "B1g", "kinetic_energy_and_motion": "Al 100%"}, {"frequency_cm-1": 181, "symmetry": "Eg", "kinetic_energy_and_motion": "Al 100%"}, {"frequency_cm-1": 274, "symmetry": "B2g", "kinetic_energy_and_motion": "Al 100%"}, {"frequency_cm-1": 287, "symmetry": "A1g", "kinetic_energy_and_motion": "Al 100%"}, {"frequency_cm-1": 300, "symmetry": "B1g", "kinetic_energy_and_motion": "Al 100%"}, {"frequency_cm-1": 301, "symmetry": "A1g", "kinetic_energy_and_motion": "Al 100%"}, {"frequency_cm-1": 352, "symmetry": "Eg", "kinetic_energy_and_motion": "Al 100%"}, {"frequency_cm-1": 397, "symmetry": "B2g", "kinetic_energy_and_motion": "Al 100%"}], "optical_modes_by_where_symmetry_allows_them": {"Raman": "2A1g + 2B1g + 2B2g + 2Eg", "infrared": "4A2u + 7Eu", "neither Raman nor infrared": "A1u + 2A2g + 2B1u + 3B2u"}}, "structure": {"cell": {"a": 8.609, "c": 4.97}, "sites": [["Sc", "2a", 0, 0, 0], ["Fe", "8f", 0.25, 0.25, 0.25], ["Al", "8i", 0.3375, 0, 0], ["Al", "8j", 0.2815, 0.5, 0]], "relaxed_in": "r²SCAN", "starting_structure": "a calculated one from the Materials Project"}, "ground_state": {"method": "r²SCAN", "program": "dft", "energy_above_hull_meV_per_atom": 0, "magnetic_order": "ferromagnetic"}, "notes_on_the_results": {"notes": ["In r²SCAN the crystal has no gap, so any laser would be in resonance.", "A separate calculation of its harmonic spectrum, by frozen waves, found no imaginary mode at its own wavevectors."]}, "run_times": {"this_property": ["r²SCAN finite-difference Γ-point phonons with their ground state (13 atoms, 500 k-points, spin-polarised): 5.4 min on 16 vCPUs (AMD EPYC)."]}}